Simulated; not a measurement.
{"formula": "Ta2Ru2SbAs", "space_group": "Pm", "property": "Bader charges", "method": {"name": "r²SCAN, with Bader's analysis of the density", "program": "our DFT code", "known_error": "In our tests on over 100 crystals, our DFT code's and VASP's mean charges of an element differed by 0.01 e in the median, and by about 0.3 e at most, in perchlorates, where our DFT code's match a calculation with all the electrons."}, "notes": ["Sites are numbered by element in the order of the structure's list, and are given only where an element's atoms differ by 0.05 e or more.", "A Bader charge is not an oxidation state: in a salt it's usually smaller, and in an alloy it also counts how the atoms share the space.", "Our own script averages the atoms' charges, and gives any maximum of the density on a bond between two like atoms of a non-metal or metalloid to those atoms.", "The values leave out spin–orbit coupling."], "caution": "The crystal's structure or ground state is in some doubt; see the notes after the results.", "structure": {"cell": {"a": 10.475, "b": 4.275, "c": 10.482, "beta": 109.49}, "sites": [["Ta", "1a", 0, 0, 0], ["Ta", "1a", 0.2437, 0, 0.7519], ["Ta", "1a", 0.4946, 0, 0.4895], ["Ta", "1a", 0.7492, 0, 0.247], ["Ta", "1b", 0.1216, 0.5, 0.366], ["Ta", "1b", 0.3695, 0.5, 0.1231], ["Ta", "1b", 0.6265, 0.5, 0.8766], ["Ta", "1b", 0.8697, 0.5, 0.6217], ["Ru", "1a", 0.2438, 0, 0.9994], ["Ru", "1a", 0.4974, 0, 0.7479], ["Ru", "1a", 0.7413, 0, 0.4917], ["Ru", "1a", 0.9991, 0, 0.2436], ["Ru", "1b", 0.1198, 0.5, 0.6276], ["Ru", "1b", 0.3698, 0.5, 0.3651], ["Ru", "1b", 0.6278, 0.5, 0.1274], ["Ru", "1b", 0.8774, 0.5, 0.8773], ["Sb", "1a", 0.4972, 0, 0.9994], ["Sb", "1a", 0.7478, 0, 0.747], ["Sb", "1a", 0.9968, 0, 0.496], ["Sb", "1b", 0.3705, 0.5, 0.6207], ["As", "1a", 0.2466, 0, 0.2459], ["As", "1b", 0.1219, 0.5, 0.8748], ["As", "1b", 0.6211, 0.5, 0.3702], ["As", "1b", 0.8739, 0.5, 0.1229]], "relaxed_in": "r²SCAN", "starting_structure": "a calculated one from the Open Quantum Materials Database"}, "values": {"mean_charges_e": {"Ta": 1.38, "Ru": -1.05, "Sb": -0.13, "As": -0.54}, "charges_of_unlike_sites_e": {"Ta1": 1.42, "Ta2": 1.37, "Ta3": 1.38, "Ta4": 1.39, "Ta5": 1.38, "Ta6": 1.39, "Ta7": 1.35, "Ta8": 1.36, "Ru1": -0.97, "Ru2": -1.22, "Ru3": -1.05, "Ru4": -0.97, "Ru5": -1.13, "Ru6": -0.97, "Ru7": -1.04, "Ru8": -1.04}, "mean_basin_volumes_Å3": {"Ta": 15.3, "Ru": 19.1, "Sb": 22.0, "As": 19.7}}, "ground_state": {"method": "r²SCAN", "program": "our DFT code", "energy_above_hull_meV_per_atom": 19, "magnetic_order": "none"}, "notes_on_the_results": {"notes": ["The remaining notes are on the crystal's structure and ground state.", "Without spin–orbit coupling, a narrow gap in r²SCAN of a compound of Sb, Te, Hg or Tl can be too wide as well as too narrow."]}, "run_times": {"this_property": ["Our DFT code, r²SCAN single point with Bader charges (24 atoms, 84 k-points): 80 s on 16 vCPUs (Intel Xeon)."]}}